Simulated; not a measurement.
{"formula": "Li2CaGeO4", "space_group": "I-42m", "property": "point defect", "of": {"defect": "Li on Ca's site"}, "method": {"name": "r²SCAN supercell at one k-point, searched from several starting structures in PBEsol, corrected for its size, and set against HSE06's band edges", "program": "VASP 6.6.1, with our DFT code for the band edges and the permittivity, and pydefect 0.10.1 for the correction", "known_error": "This sort of defect wasn't checked systematically, but donors' levels deeper than 0.1 eV were 0.4 eV from measured ones on average, and anion vacancies' 0.6 eV, and localised holes were up to 0.8 eV too deep; formation energies were 0.5 eV off for Schottky and Frenkel pairs, nearly all in halides, and a like calculation of neutral oxygen vacancies was 0.8 eV off."}, "notes": ["Charges from +1 to −1 were calculated, in a supercell of 64 atoms whose images lie 9.8 Å apart. There, at one mean-value k-point, away from Γ, VASP relaxed eleven defect structures with PBEsol, and then, with r²SCAN, the best at each charge that the defect held. A relaxation stops, often at its first step in the second functional, once it is predicted to gain under 4 meV more in the first or 8 meV in the second, and that gain is counted. One that runs out of steps may have up to 50 meV left. The size correction (after Kumagai and Oba) uses a static permittivity of 8.2 to 12.1 by axis.", "The remaining notes are on the crystal's structure and ground state.", "The gap in r²SCAN is typically 20 to 30% too narrow, by our tests."], "caution": "Some of these results are doubtful; see the notes after them.", "structure": {"cell": {"a": 5.124, "c": 6.583}, "sites": [["Li", "4d", 0, 0.5, 0.25], ["Ca", "2a", 0, 0, 0], ["Ge", "2b", 0, 0, 0.5], ["O", "8i", 0.2019, 0.2019, 0.3508]], "relaxed_in": "r²SCAN", "starting_structure": "a measured one from the Crystallography Open Database"}, "values": {"host_band_gap_eV": 6.17, "stable_charges": [0, -1], "further_charges_may_be_stable": true, "transition_levels": [{"charges": "0/-1", "above_valence_band_eV": 1.39, "below_conduction_band_eV": 4.78, "kind": "hole localised at the defect"}], "formation_energy_with_fermi_level_at_valence_band_top_eV": {"+1": 2.06, "0": 2.04, "-1": 3.43}, "formation_energy_with_fermi_level_in_mid_gap_eV": 0.34, "growth_for_these_energies": {"favours_the_defect": "most", "chemical_potentials_from_elements_at_0_K_eV": {"Li": -2.73, "Ca": -5.73}, "in_equilibrium_with": ["O₂ gas at 1000 K and 1 bar", "solid Li₄GeO₄ from the Materials Project", "solid Li₂GeO₃ from the Materials Project"]}, "opposite_growth": {"chemical_potentials_from_elements_at_0_K_eV": {"Li": -1.52, "Ca": -3.06}, "in_equilibrium_with": ["elemental Ge", "solid Ca₂GeO₄ from the Materials Project", "solid CaO from the Materials Project"], "adds_to_formation_energy_eV": 1.46}, "unpaired_electrons": {"0": 1, "-1": 0}, "capture_of_a_carrier": {"charge_before": 0, "captures": "electron", "zero_phonon_line_eV": 4.78, "relaxation_energy_eV": 1.18, "mean_phonon_energy_meV": 62, "huang_rhys_factor": 19.1, "classical_barrier_to_nonradiative_capture_eV": 2.75, "emission_peak_if_radiative_eV": 3.6, "emission_width_at_300_K_eV": 0.7}}, "ground_state": {"method": "r²SCAN", "program": "our DFT code", "energy_above_hull_meV_per_atom": 0, "magnetic_order": "none"}, "notes_on_the_results": {"notes": ["Aligned by the mean electrostatic potential, HSE06's valence-band top lies 0.83 eV below r²SCAN's, and its conduction-band bottom 0.25 eV above r²SCAN's, whose gap is 5.09 eV with the supercell's settings. Unless it is said below, a deep level stays put while those edges move, so its depth changes by that edge's shift.", "At the level (0/−1) the hole is localised on a single O (one with 1 Ca, 1 Ge and 2 Li neighbours). Its energy is taken from the orbital that it empties, in the distorted cell with that orbital filled, since r²SCAN would spread it out, and moves with the valence-band top from r²SCAN to HSE06. It isn't known whether the defect can turn positive, since no starting structure put a second hole into the first one's distortion.", "At a charge of −1, it has 5 O at 2.09 to 2.84 Å, where Ca had 8 O at 2.37 to 2.73 Å (of which 3 O are now 2.97 to 3.21 Å away), and lies 0.5 Å off the site. At a charge of 0 the defect has the localised hole. 78% of its orbital is on one O. The O's bond to Ge, of 1.77 Å, lengthens by 0.07 Å, its 2 bonds to Li, of 1.91 Å, lengthen by between 0.05 and 0.11 Å, and its bond to Ca, of 2.60 Å, lengthens by 0.19 Å. Farther out, one Li at 2.44 Å moves most, by 0.89 Å outwards.", "At a charge of +1 it or the atoms near it can rearrange, but the best such structure that was found misses being stable by 0.02 eV where it comes nearest: it has 6 O at 2.06 to 2.77 Å, where Ca had 8 O at 2.37 to 2.73 Å (of which 2 O are now 3.09 to 3.50 Å away), and lies 0.6 Å off the site, and 2 O atoms have moved 1.2 to 1.6 Å towards the defect's site, and two O have formed a bond of 1.52 Å.", "At a charge of 0 the defect can capture an electron from the conduction-band bottom, which frees 4.78 eV. The atoms then move, by 3.7 amu^½ Å in mass-weighted distance, and give 1.18 eV to phonons, so the emission peaks at 3.60 eV. Of that relaxation, 0.43 eV is the correction for the cell's size, mostly for the ions' polarisation beyond it. The motion and its forces are only those within the cell. By the forces that set off that motion, the phonons' mean energy is 62 meV, and so the Huang–Rhys factor is 19. That makes the band 0.64 eV wide at half its height in the cold, and 0.70 eV at 300 K. The two states' parabolas cross 2.8 eV up, which is the classical barrier to capture without light. Any error in HSE06's gap passes into these energies. Stiff modes rule the phonons' mean energy, so the Huang–Rhys factor is a lower bound. In our tests in GaN, this method's emission peaks were 0.15 to 0.9 eV too low.", "By this method a hole also traps itself in the perfect crystal, by 0.67 eV, so no more than the rest of its depth binds it to the defect.", "O₂ is taken as no richer than at 1000 K and 1 bar, and all else is at 0 K. With the Fermi level less than 2.74 eV below the conduction-band bottom its energy is below zero, so it would form until it had pushed the Fermi level back.", "Only the nearest neighbours are listed, so longer bonds may be left out. HSE06 often makes so wide a gap too narrow, by a few tenths of an eV or, in the widest, by over 2 eV, so levels may lie further from one edge or both than is given, and one just inside the true gap may be missed. The edges' error also passes into the formation energies of charged states, and of those with a shallow or localised carrier."]}, "run_times": {"this_property": ["Our DFT code, r²SCAN single point (8 atoms, 5×5×5 k-mesh): 5 s on 4 vCPUs (AMD EPYC).", "Our DFT code, HSE06 single point with band energies (8 atoms, 75 k-points, bands at 3 k-points): 18 s on 16 vCPUs (AMD EPYC).", "Our DFT code, r²SCAN single point with band energies (8 atoms, 6×6×6 k-mesh, bands at 4 k-points): 7 s on 4 vCPUs (AMD EPYC).", "Our DFT code, r²SCAN DFPT Γ-point phonons, permittivity and Born charges with their ground state (8 atoms, 5×5×5 k-mesh, further k-points of its own for the field's response): 22 s on 4 vCPUs (AMD EPYC).", "pydefect, finite-size charge corrections, 21 runs: 2 to 3 s each on 4 vCPUs, summing to 56 s.", "Its runs, timed or not, include those on the perfect crystal, and any on an element, but not those behind its hull of competing phases."]}}